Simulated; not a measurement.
{"formula": "BaSrLa2", "space_group": "P4mm", "property": "magnetic ground state among collinear orders", "method": {"name": "r²SCAN", "program": "dft", "known_error": "On metals with no moment on V to Ni or in an f shell in our tests, it told rightly whether a magnet has a net moment or is an antiferromagnet in 4 of 7, gave moments to 7 of 18 that have no magnetic order, and made weak magnets' moments several times too large. Its competing phases and elements may have used any of our builds. Put on one zero, their energies agreed within 0.13 meV per atom in nine of ten, but about one magnetic run in fifty ended in another state."}, "notes": ["The moments are spins alone, and a site's is that within a sphere whose radius is about 0.4 of its atom's shortest bond.", "A label such as La1 counts that element's sites, in the structure's order.", "The polarisation is averaged over about 0.1 eV.", "r²SCAN can give a metal moments that are too large, or that the real one lacks, and can choose the wrong order."], "caution": "Some of these results are doubtful; see the notes after them.", "values": {"magnetic_order": "ferrimagnetic", "kind_of_order_is_decided_in_this_method": false, "net_moment_μB_per_formula_unit": 0.1, "magnetisation_T": 0.006, "site_moments_μB": {"Ba": 0.22, "Sr": 0.07, "La1": -0.41, "La2": 0.06}, "spin_polarisation_at_fermi_level_percent": 17, "list_of_orders": [{"order": "parallel spins on La1", "energy_meV_per_magnetic_atom": 0}, {"order": "spins opposed in all of the La1–La1 pairs at 12.17 Å (0.3 μB on La)", "energy_meV_per_magnetic_atom": 6.2}, {"order": "no moments", "energy_meV_per_magnetic_atom": 64}]}, "structure": {"cell": {"a": 3.973, "c": 12.172}, "sites": [["Ba", "1a", 0, 0, 0], ["Sr", "1b", 0.5, 0.5, 0.298], ["La", "1a", 0, 0, 0.5553], ["La", "1b", 0.5, 0.5, 0.7517]], "relaxed_in": "r²SCAN", "starting_structure": "a calculated one from the Alexandria database"}, "ground_state": {"method": "r²SCAN", "program": "dft", "energy_above_hull_meV_per_atom": 81}, "notes_on_the_results": {"notes": ["By their coarse meshes of k-points, the list's energies can be several meV off.", "The magnetic order is undecided, since the lowest states are too close to rank with confidence. The values are for one of them. The sites' moments are largely cancelled by an opposed spin that is spread over the other atoms and between them.", "This is the lowest state found from eight collinear starts. The list's distances and energies, per magnetic atom, are from rougher runs with fewer k-points, on the structure relaxed from parallel spins. With the two compared states relaxed and with the full k-points, the best other state whose large spins aren't parallel lies 3.7 meV per magnetic atom higher. The atoms that count as magnetic here are half of the La."]}}